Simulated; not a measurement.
{"material": "amorphous Be₂In₂O₅ on GaN", "family": "amorphous insulators on GaN and silicon carbide", "design": {"channel": "GaN", "host": "In", "guest": "Be", "share": 0.5, "nitrogen": 0}, "what": "one cell of amorphous Be₂In₂O₅", "formula": "Be28In28O70", "method": "Quenched from the melt with the learned potential PET-MAD, which also gave the vibrations, and relaxed with its cell in r²SCAN (our DFT code). The gap with vibrations is from one snapshot, so its difference from the gap at rest is noisy. A gap is at Γ. It passes over one filled level for every 20 anions, and up to as many empty ones that are spread over fewer than ten atoms. The optical permittivity is from r²SCAN in VASP.", "check_against_measurements": {"summary": "Barriers for holes were compared with 18 photoemission values from three groups, mostly of simple oxides on GaN. A change of insulator within one group's values was 0.63 eV off, against 1.03 eV for predicting no change, but among the metal oxides alone it was hardly better than predicting no change. Barriers for electrons failed the same check (1.6 eV off, no better than no change), and oxynitrides, the interface's own dipole and the other properties are unchecked.", "properties": {"barrier for holes": {"bar": "missed, with an error in a change of 0.63 eV, where 0.5 was allowed and predicting no change gives 1.03", "least_change_taken_as_resolved": "0.65 eV"}}, "failed": {"barrier for electrons": "an error in a change of 1.63 eV, against a bar of 0.50 and 1.60 for predicting no change"}}, "known_limit": "Against 12 measured cases on GaN and SiC, ten of this method's conduction edges were within about 0.8 eV, as often high as low. MgO's was about 3 eV too low, and that of an oxide of Al and Ti 1.5 eV too high. So a change in the barrier for electrons between insulators was no better than predicting none.", "caveats": ["By our own rule, a cell is partly crystallised if its cations' strongest Bragg peak is over half a perfect crystal's. Glassy ones have 0.15 to 0.4 of it, and some lie between.", "The hybrid's gaps of these glasses can miss those of real films by about 2 eV either way. Silica's is 9.9 eV against a measured 8.9 (Afanas'ev and Stesmans, 2000), and MgO's barriers on GaN are 2.3 eV for holes and 0.1 for electrons, against a measured 1.2 and 2.8 (Supardan and colleagues, 2019)."], "quench_ps": 13.8, "partly_crystallised": false, "density_g_cm3": 5.143, "optical_permittivity_zz": 3.645, "gap_ev": {"r2scan": 2.19, "hse06": 3.229, "dielectric_dependent_pbe0": 4.193, "dielectric_dependent_pbe0_with_vibrations": 3.852}, "cations": {"Be": {"anions_around": 3.679, "median_bond_angstrom": 1.619}, "In": {"anions_around": 5.25, "median_bond_angstrom": 2.152}}, "largest_force_left_ev_angstrom": 0.031, "structure_from_learned_potential": {"lattice_angstrom": [[11.424, 0.0, 0.0], [0.0, 11.424, 0.0], [0.0, 0.0, 11.424]], "sites_fractional": [["O", 0.6599, 0.2297, 0.487], ["In", 0.6259, 0.6886, 0.5927], ["O", 0.0529, 0.7634, 0.486], ["Be", 0.3784, 0.5128, 0.9483], ["O", 0.0622, 0.092, 0.8465], ["O", 0.6781, 0.8561, 0.7013], ["O", 0.4989, 0.8141, 0.2317], ["O", 0.5891, 0.5585, 0.4687], ["Be", 0.3242, 0.314, 0.4339], ["Be", 0.5662, 0.3871, 0.9246], ["O", 0.1283, 0.5623, 0.3765], ["O", 0.0557, 0.111, 0.3115], ["O", 0.4734, 0.4656, 0.8619], ["O", 0.9987, 0.2625, 0.6775], ["In", 0.1758, 0.9574, 0.8641], ["O", 0.195, 0.9717, 0.4557], ["Be", 0.1502, 0.6703, 0.4591], ["O", 0.1466, 0.9067, 0.2552], ["Be", 0.2394, 0.0949, 0.4942], ["Be", 0.2289, 0.4768, 0.4072], ["Be", 0.7275, 0.1248, 0.5536], ["In", 0.5207, 0.874, 0.7886], ["In", 0.8078, 0.2812, 0.3668], ["In", 0.9174, 0.0979, 0.7195], ["Be", 0.8491, 0.0404, 0.4276], ["Be", 0.5345, 0.1964, 0.4238], ["O", 0.0823, 0.6001, 0.8919], ["Be", 0.3299, 0.7684, 0.9653], ["In", 0.6361, 0.8851, 0.3458], ["Be", 0.6007, 0.0959, 0.1578], ["O", 0.4867, 0.0754, 0.8322], ["O", 0.3141, 0.4303, 0.0272], ["O", 0.534, 0.834, 0.4844], ["O", 0.2706, 0.1921, 0.4116], ["Be", 0.4188, 0.0269, 0.9558], ["O", 0.4848, 0.0824, 0.5052], ["O", 0.467, 0.3089, 0.6772], ["O", 0.4596, 0.3345, 0.4117], ["O", 0.6407, 0.9521, 0.9209], ["Be", 0.7682, 0.8952, 0.5991], ["In", 0.8278, 0.6957, 0.1058], ["O", 0.7938, 0.7671, 0.5381], ["O", 0.1565, 0.823, 0.7347], ["O", 0.4838, 0.0542, 0.0799], ["Be", 0.2212, 0.878, 0.3569], ["Be", 0.4265, 0.1272, 0.1772], ["In", 0.3969, 0.6838, 0.3032], ["In", 0.264, 0.2517, 0.98], ["O", 0.8613, 0.5729, 0.4116], ["In", 0.4193, 0.1325, 0.6744], ["O", 0.5061, 0.6948, 0.7316], ["O", 0.673, 0.978, 0.1927], ["O", 0.1073, 0.2427, 0.0806], ["In", 0.8355, 0.5406, 0.7801], ["O", 0.5698, 0.3832, 0.0574], ["In", 0.4925, 0.346, 0.2209], ["O", 0.8164, 0.1134, 0.3037], ["O", 0.6576, 0.3147, 0.8585], ["In", 0.7925, 0.8699, 0.8633], ["In", 0.1081, 0.7886, 0.1261], ["O", 0.8906, 0.9261, 0.6729], ["In", 0.6889, 0.5575, 0.3156], ["Be", 0.0147, 0.5195, 0.9781], ["In", 0.2544, 0.8381, 0.5811], ["O", 0.8871, 0.5554, 0.9513], ["O", 0.8885, 0.7237, 0.8025], ["O", 0.3507, 0.6422, 0.9035], ["O", 0.7343, 0.9899, 0.4942], ["Be", 0.0767, 0.9845, 0.3546], ["O", 0.3398, 0.2244, 0.1538], ["O", 0.2771, 0.3214, 0.8088], ["O", 0.9619, 0.7835, 0.0049], ["O", 0.2689, 0.6793, 0.1626], ["O", 0.4023, 0.9264, 0.6476], ["O", 0.6948, 0.5057, 0.6812], ["In", 0.5752, 0.8645, 0.0727], ["O", 0.701, 0.7526, 0.9965], ["O", 0.4956, 0.5277, 0.2695], ["O", 0.8029, 0.527, 0.1707], ["Be", 0.4442, 0.59, 0.7852], ["Be", 0.303, 0.5329, 0.5736], ["O", 0.8377, 0.0588, 0.8826], ["O", 0.7036, 0.1631, 0.0885], ["Be", 0.9285, 0.2656, 0.5645], ["O", 0.2125, 0.6433, 0.5899], ["O", 0.8824, 0.3734, 0.507], ["O", 0.6804, 0.3671, 0.273], ["O", 0.2416, 0.1215, 0.6288], ["In", 0.9621, 0.7557, 0.6398], ["Be", 0.3918, 0.3932, 0.7582], ["Be", 0.7809, 0.0681, 0.168], ["O", 0.9794, 0.6973, 0.2244], ["In", 0.9733, 0.5168, 0.2769], ["Be", 0.4851, 0.9489, 0.5356], ["Be", 0.0029, 0.339, 0.1142], ["Be", 0.8955, 0.5065, 0.5256], ["O", 0.9633, 0.3369, 0.2531], ["O", 0.0577, 0.4748, 0.0978], ["O", 0.349, 0.5199, 0.7038], ["In", 0.8989, 0.766, 0.3802], ["Be", 0.9688, 0.6862, 0.909], ["O", 0.9101, 0.0303, 0.131], ["O", 0.2508, 0.3915, 0.2994], ["Be", 0.4785, 0.4862, 0.416], ["O", 0.4243, 0.8668, 0.9489], ["O", 0.2701, 0.7664, 0.4085], ["In", 0.208, 0.6384, 0.7752], ["In", 0.6653, 0.1327, 0.8877], ["O", 0.9396, 0.9485, 0.3693], ["Be", 0.9406, 0.0607, 0.2604], ["In", 0.1743, 0.2872, 0.6646], ["O", 0.8804, 0.1455, 0.5222], ["O", 0.2429, 0.3958, 0.5306], ["In", 0.9631, 0.1355, 0.9971], ["In", 0.7466, 0.3555, 0.0953], ["O", 0.2056, 0.8186, 0.9754], ["O", 0.7246, 0.1549, 0.6916], ["In", 0.1764, 0.2246, 0.2561], ["In", 0.2267, 0.5077, 0.1611], ["In", 0.6479, 0.3285, 0.6631], ["O", 0.3557, 0.547, 0.4434], ["O", 0.9478, 0.5628, 0.637], ["O", 0.9038, 0.3089, 0.0212], ["O", 0.5269, 0.1578, 0.2683], ["O", 0.7397, 0.7438, 0.2801], ["O", 0.2897, 0.073, 0.9447]]}, "structure_after_r2scan": {"lattice_angstrom": [[11.653, -0.442, -0.085], [-0.442, 11.255, -0.143], [-0.085, -0.143, 11.312]], "sites_fractional": [["O", 0.6455, 0.2104, 0.4763], ["In", 0.6123, 0.6982, 0.5864], ["O", 0.0564, 0.7455, 0.5055], ["Be", 0.384, 0.5061, 0.9473], ["O", 0.0658, 0.084, 0.8522], ["O", 0.6649, 0.8628, 0.6848], ["O", 0.5062, 0.825, 0.2166], ["O", 0.5877, 0.546, 0.4862], ["Be", 0.3384, 0.3156, 0.4527], ["Be", 0.5738, 0.3951, 0.9216], ["O", 0.1045, 0.535, 0.4176], ["O", 0.057, 0.1357, 0.3267], ["O", 0.481, 0.4688, 0.864], ["O", 0.024, 0.2627, 0.6578], ["In", 0.1708, 0.9496, 0.8743], ["O", 0.168, 0.9808, 0.4636], ["Be", 0.0822, 0.6046, 0.5354], ["O", 0.1463, 0.9276, 0.2526], ["Be", 0.2371, 0.0959, 0.5036], ["Be", 0.2201, 0.4758, 0.41], ["Be", 0.7089, 0.1114, 0.5539], ["In", 0.5099, 0.8766, 0.7772], ["In", 0.7748, 0.2859, 0.3704], ["In", 0.9408, 0.0994, 0.713], ["Be", 0.8509, 0.0425, 0.429], ["Be", 0.5389, 0.1427, 0.4045], ["O", 0.0465, 0.5654, 0.8781], ["Be", 0.3339, 0.7614, 0.9674], ["In", 0.6419, 0.8859, 0.3372], ["Be", 0.6128, 0.101, 0.1536], ["O", 0.4788, 0.0619, 0.8292], ["O", 0.3389, 0.43, 0.0465], ["O", 0.5275, 0.8032, 0.4602], ["O", 0.2844, 0.1901, 0.4201], ["Be", 0.4198, 0.0221, 0.9538], ["O", 0.4755, 0.0436, 0.4788], ["O", 0.459, 0.2993, 0.6681], ["O", 0.4475, 0.3641, 0.3957], ["O", 0.6553, 0.9555, 0.9084], ["Be", 0.7652, 0.8942, 0.5946], ["In", 0.8322, 0.6969, 0.1156], ["O", 0.7948, 0.7644, 0.5455], ["O", 0.1324, 0.8233, 0.7368], ["O", 0.4986, 0.0611, 0.0681], ["Be", 0.2254, 0.9164, 0.3578], ["Be", 0.4398, 0.1237, 0.17], ["In", 0.4026, 0.7079, 0.315], ["In", 0.2726, 0.2482, 0.9827], ["O", 0.8478, 0.5669, 0.4196], ["In", 0.4421, 0.1092, 0.6545], ["O", 0.5305, 0.6918, 0.7525], ["O", 0.6864, 0.9863, 0.1854], ["O", 0.1189, 0.2583, 0.0813], ["In", 0.8737, 0.5104, 0.7765], ["O", 0.5812, 0.3843, 0.0545], ["In", 0.4881, 0.3667, 0.2133], ["O", 0.8274, 0.125, 0.3151], ["O", 0.6561, 0.3256, 0.8465], ["In", 0.7693, 0.8404, 0.8445], ["In", 0.1144, 0.7825, 0.1377], ["O", 0.8775, 0.9253, 0.6931], ["In", 0.6855, 0.5622, 0.3252], ["Be", 0.9779, 0.4849, 0.9899], ["In", 0.2211, 0.8245, 0.5705], ["O", 0.8638, 0.5512, 0.9598], ["O", 0.8795, 0.7064, 0.8051], ["O", 0.3443, 0.631, 0.9052], ["O", 0.7304, 0.9811, 0.4862], ["Be", 0.0609, 0.9991, 0.355], ["O", 0.3525, 0.2179, 0.1563], ["O", 0.2849, 0.3337, 0.82], ["O", 0.9744, 0.7713, 0.0139], ["O", 0.2667, 0.6906, 0.1773], ["O", 0.3888, 0.8962, 0.6336], ["O", 0.7684, 0.4544, 0.639], ["In", 0.5855, 0.8692, 0.0615], ["O", 0.7096, 0.7553, 0.0022], ["O", 0.5002, 0.5538, 0.2741], ["O", 0.8109, 0.5263, 0.1824], ["Be", 0.4493, 0.5874, 0.784], ["Be", 0.3061, 0.5365, 0.578], ["O", 0.8388, 0.1379, 0.852], ["O", 0.7181, 0.1777, 0.0939], ["Be", 0.9388, 0.2649, 0.5524], ["O", 0.2059, 0.6277, 0.618], ["O", 0.9035, 0.3655, 0.4789], ["O", 0.6676, 0.376, 0.2727], ["O", 0.2589, 0.1173, 0.638], ["In", 0.956, 0.7657, 0.6526], ["Be", 0.4019, 0.3933, 0.7528], ["Be", 0.794, 0.0828, 0.1728], ["O", 0.9838, 0.6974, 0.2419], ["In", 0.9693, 0.5061, 0.2943], ["Be", 0.4386, 0.9035, 0.4949], ["Be", 0.0166, 0.3483, 0.114], ["Be", 0.8715, 0.4919, 0.5349], ["O", 0.9439, 0.3165, 0.2295], ["O", 0.0543, 0.4917, 0.1123], ["O", 0.375, 0.5146, 0.691], ["In", 0.9026, 0.7641, 0.3914], ["Be", 0.952, 0.6689, 0.9204], ["O", 0.9221, 0.0818, 0.134], ["O", 0.23, 0.403, 0.2903], ["Be", 0.468, 0.5047, 0.4142], ["O", 0.4272, 0.8633, 0.9483], ["O", 0.3205, 0.8451, 0.409], ["In", 0.1881, 0.6486, 0.8021], ["In", 0.6621, 0.1384, 0.8699], ["O", 0.9395, 0.9481, 0.3983], ["Be", 0.9503, 0.1668, 0.2526], ["In", 0.1984, 0.2842, 0.6652], ["O", 0.8593, 0.1455, 0.5479], ["O", 0.254, 0.3955, 0.5285], ["In", 0.9633, 0.1603, 0.9824], ["In", 0.7576, 0.3647, 0.0933], ["O", 0.2063, 0.7934, 0.964], ["O", 0.6477, 0.1339, 0.6766], ["In", 0.1986, 0.2204, 0.2586], ["In", 0.2281, 0.5134, 0.1514], ["In", 0.6351, 0.3242, 0.6515], ["O", 0.3474, 0.5707, 0.443], ["O", 0.9709, 0.5634, 0.6215], ["O", 0.9281, 0.3455, 0.999], ["O", 0.5351, 0.1455, 0.2662], ["O", 0.7445, 0.746, 0.2829], ["O", 0.2923, 0.0647, 0.957]]}, "run_times": ["r²SCAN and HSE06 on the channel's crystal in our DFT code (4 atoms): 11 s on 16 vCPUs (Intel Xeon).", "melt, quench and vibrations of the glass with PET-MAD, 6 runs (126 atoms): 3,233 to 3,414 s each on 4 vCPUs (AMD EPYC).", "r²SCAN relaxation of the glass in our DFT code, 6 runs (126 atoms): 180 to 703 s each on 16 vCPUs (AMD EPYC, Intel Xeon).", "levels of the glass in our DFT code, once with HSE06 and twice with dielectric-dependent PBE0, 6 runs (126 atoms): 231 to 621 s each on 16 vCPUs (AMD EPYC, Intel Xeon).", "melt and quench of the insulator on the channel with PET-MAD, 10 runs (312 atoms): 873 to 2,025 s each on 16 vCPUs (AMD EPYC, Intel Xeon).", "r²SCAN relaxation of the stack in our DFT code, 10 runs (402 atoms): 363 to 911 s each on 16 vCPUs (AMD EPYC, Intel Xeon)."]}